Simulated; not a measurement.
{"formula": "CaZnGa4", "space_group": "Cmcm", "property": "orbital make-up of the electronic states", "method": {"name": "r²SCAN, with Löwdin's projections of the states", "program": "our DFT code", "known_error": "In our tests on 61 crystals, our DFT code and VASP agreed within 0.05 eV on a centre and 1 point on a share nine times in ten, but another choice of orbitals often changes a share by 10 to 60% of itself, and typically moves a centre by 0.1 eV, or by 0.3 for an early metal's d and 0.7 for a metal's p."}, "notes": ["Our DFT code projects the states on free atoms' orbitals, made orthogonal by Löwdin's method, and our own script averages over energy, so counts and shares are approximate.", "A shell's centre is the mean energy of the middle 80% of its filled states, over all its element's atoms, and its marks are the means around their 10% and 90% points. Its count includes its share of the bonds, so a formally empty shell has one too.", "In our tests against measurement (in arXiv:1505.05245 and arXiv:2007.11150), r²SCAN put the d states of Zn and Cd 1.6 to 3.2 eV too high.", "Energies are from the Fermi level, and states are counted down to −17 eV. A shell may have gaps between its marks, so its centre is a mean and needn't be a level. Weight in a distant band can pull a mark far out, and the centre too.", "Densities of states are of both spins, and are converged to about 5%, except beside narrow peaks and in dips. Those at the Fermi level are averaged over about 0.1 eV, so beside a steep edge they take in its tail.", "The rest of the states lies in shells that aren't named, such as most elements' outer s, or in no orbital, as between the atoms. Most metals' empty p shells aren't projected on, so their neighbours' counts and shares take in part of that weight.", "The empty d shell of Ca is projected on for the shares, and not for the counts.", "The d shell of Ca is wide enough to take in part of the neighbours' states, so its weight at the Fermi level can be too high."], "structure": {"cell": {"a": 4.154, "b": 16.178, "c": 6.734}, "sites": [["Ca", "4c", 0, 0.3841, 0.25], ["Zn", "4c", 0, 0.7335, 0.25], ["Ga", "4a", 0, 0, 0], ["Ga", "4c", 0, 0.5703, 0.25], ["Ga", "8f", 0, 0.1719, 0.0567]], "relaxed_in": "r²SCAN", "starting_structure": "a calculated one from the Alexandria database"}, "values": {"filled_shells": {"Zn 3d": {"electrons_per_atom": 9.9, "centre_eV": -8.07, "lower_mark_eV": -8.3, "upper_mark_eV": -7.7}, "Ga 4s": {"electrons_per_atom": 1.3, "centre_eV": -6.01, "lower_mark_eV": -10.0, "upper_mark_eV": -1.5}, "Ga 4p": {"electrons_per_atom": 2.3, "centre_eV": -3.61, "lower_mark_eV": -8.4, "upper_mark_eV": -0.8}}, "states_at_the_fermi_level_per_eV_per_atom": 0.3, "mean_states_per_eV_per_atom_in_ranges_from_the_fermi_level": {"−1.5 to 0 eV": 0.31, "−0.3 to 0 eV": 0.3, "0 to 0.3 eV": 0.3, "0 to 1.5 eV": 0.34}, "shares_at_the_fermi_level_percent": {"Ga 4p": 57, "Ga 4s": 20, "Ca 3d": 15, "Zn 3d": 1, "the rest": 8}, "states_at_the_fermi_level_per_eV_per_atom_of_its_element": {"Ca 3d": 0.27, "Zn 3d": 0.013, "Ga 4s": 0.09, "Ga 4p": 0.26}}, "ground_state": {"method": "r²SCAN", "program": "our DFT code", "energy_above_hull_meV_per_atom": 106, "magnetic_order": "none"}, "notes_on_the_results": {"notes": ["Within 1.5 eV of the Fermi level the density of states, per eV and atom and averaged over about 0.1 eV, is highest (0.39) at the upper end of that range. Within 1.5 eV of the Fermi level it is lowest (0.27) at −0.55 eV."]}, "run_times": {"this_property": ["Our DFT code, r²SCAN single point with density of states, 2 runs (12 atoms, 486 k-points, 2,560-point k-mesh for the density of states): 54 to 62 s each on 16 vCPUs (AMD EPYC).", "Of these, the runs added for the analysis of the shells (methods run: r²SCAN) used 17 vCPU-minutes.", "Of these, the runs added for the analysis of the Fermi level (methods run: r²SCAN) used 14 vCPU-minutes.", "A calculation may also rest on runs that weren't added for it."]}}